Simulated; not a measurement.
{"film": "amorphous In–Zn oxide (In:Zn = 5:1)", "defect": "an oxygen vacancy", "method": "Plane-wave PAW DFT in VASP 6.6.1, with the potentials In_d, Ga_d_GW, Zn, O and H, at 450 eV, in a periodic amorphous cell of about 72 metal atoms, made self-consistent at the one k-point (¼, ¼, ¼). Each run begins with a rough one in PBEsol, which in a charged cell gives a BRMIX warning, as it starts from neutral atoms. Every run is a single point at a structure that r²SCAN relaxed in our DFT code, in a cell that a learned potential had quenched. A defect's structure is a minimum from a search about one site. It needn't be the lowest there, nor its charge the stable one. The cell has one defect for about 100 O, and a uniform background cancels any charge. Its O are matched to the perfect film's by the least movement, which also names any vacant site, and a distance from the defect is from the nearest of that site and its H. r²SCAN and LAK are meta-GGAs, and HSE06 is a screened hybrid. A shift is a core electron's binding energy, as XPS sees it, less its element's mean in the perfect cell. An initial-state shift has no hole, and is that of the depth of r²SCAN's 1s level, for the metals too. A shift with the hole comes from the cost in total energy of taking an electron from one atom's O 1s, In 3d, Ga 2p or Zn 2p shell and out of the cell, while the valence electrons relax, without spin, and the atoms and the other core electrons are held. That cost less the 1s level's depth is set against its mean over eight O, or two atoms of that metal, drawn at random from the perfect cell, and the difference is added to the initial-state shift. A defect's cell is aligned with the perfect one on the levels of the half of the atoms that lie furthest from the defect. The atoms described are any hydroxyl's O, the nearest metal to any H on metal and, where electrons are trapped, the nearby metal or pair of metals whose spheres gain most s electrons in r²SCAN. Beside an H, those must also match the metals that hold the electrons in our DFT code. If that leaves no O or no metal, the most changed one is added, which is that within 4 Å whose 1s level the defect moves most, up or down. In, Ga and Zn count as bonded to O within 2.65, 2.35 and 2.5 Å, and to H within 2.45, 2.2 and 2.25, and H to O within 1.3.", "film's_making": "The film is modelled by 7 cubic, periodic and stoichiometric cells of 174 atoms, with no surface and no hydrogen of their own. A learned potential cooled each from a melt, at 30 K/ps from 1,900 to 700 K, at no pressure. Most compositions were cooled more slowly, but those like this one then tend to crystallise. 1 more of this film's cells was dropped for beginning to crystallise. r²SCAN relaxed the cells to zero pressure, though a cube keeps a shear stress of about 1 GPa, and aged them: it put a vacancy (neutral, and +2) or a proton at each O, or a hydride beside each metal atom, relaxed, undid that and relaxed again, and kept any form that was over 0.04 eV lower with no O–O or metal–metal bond. A wider search can still find lower ones. A sputtered or ALD film isn't made so, and its structure may differ.", "known_errors": "An initial-state shift can have the wrong sign beside a defect: in our first 450 or so defects, r²SCAN's hole added 0.4 to 1.0 eV at a hydroxyl, and took 0.3 to 1.0 eV from a metal with trapped electrons, 0.2 ± 0.1 from a hydride's metal and 0.1 ± 0.2 from an O beside a vacancy. Beside a charged defect that was alone, with no free carriers, the shifts would be roughly 0.2 eV higher for each positive charge and lower for each negative one, which can be 100% of them, and that isn't added. The few drawn atoms leave the zero of the shifts with a hole unsure by about 0.04 eV, or 8% of a shift of 0.5 eV. In five defects' cells, a cutoff of 600 eV or four k-points moved r²SCAN's shifts by at most 0.01 eV, or 2% of their mean size. Between gases, such shifts were within about 5% of those of PySCF with all electrons, though each metal had only two or three gases. No larger cell was tried, and no second code has repeated a film.", "lab_check": "Against hydroxyls' measured O 1s shifts in eight crystalline hydroxides and oxyhydroxides, r²SCAN's were 14% (0.16 eV) off on average, mostly too small, which passes our bar of 25%. LAK's and HSE06's were 12% off. In amorphous InGaZnO₄, ZnGa₂O₄ and ZnAl₂O₄, seven separations of O 1s from a metal's line, less the same in that metal's own oxide, were 92% (0.23 eV) off in r²SCAN, which misses that bar, though the sources themselves scatter by 0.1 to 0.3 eV. The shifts of metal–metal bonds in GaSe and InSe had the right sign and were 33% too small, but are too few for a test. No shift at a vacancy or a hydride was checked.", "series": "XPS shifts: oxygen vacancies in amorphous In–Zn oxide (In:Zn = 5:1)", "cell": {"name": "cell 5, site 113", "atoms_with_no_defect": "In60 Zn12 O102", "side_Å": 13.24, "film's_density_g/cm³": 6.63}, "charge": "0", "metals_about_the_vacant_site_in_the_perfect_film": "In3", "atoms_within_4_Å_of_the_defect_or_described_below,_by_their_numbers_in_this_cell,_xyz_in_Å": "the vacant site: 0.00 0.00 0.00; In 50: -0.01 0.48 1.75; In 37: -0.20 -1.62 -0.94; In 1: -1.91 0.91 -0.55; O 116: -0.82 2.30 0.65; O 168: 1.95 -1.82 -0.67; O 76: -0.80 -2.56 0.84; O 85: 0.16 1.97 -2.07; O 156: -2.28 -1.01 -1.58; O 74: 0.13 -0.67 -2.96; O 109: -3.20 -0.24 0.76; O 99: 1.71 1.53 2.45; Zn 68: -2.25 -1.73 1.79; Zn 62: 3.46 -0.76 0.16; In 31: 0.45 3.48 -0.72; O 145: -1.78 0.99 3.00; In 13: 1.45 0.86 -3.21; O 130: 0.60 -0.63 3.61; Zn 65: 2.11 -2.97 0.96; O 120: 3.07 -1.36 1.98; O 172: -2.75 1.62 -2.30; O 131: -0.22 -3.28 -2.26", "about_this_form": ["In r²SCAN this form's highest filled level lies over the conduction edge or within 0.3 eV of it, so in a larger cell the band may take its electrons.", "The perfect film here is a lower form of the cell, to which the search for this defect led, though the drawn atoms are the first form's.", "The film doesn't go back once this defect is undone, so its changes include a lasting rearrangement."], "atoms": [{"line": "O 1s of atom 168", "is": "the most changed O within 4 Å", "neighbours_(and_how_many_O_each_metal_has)": "Zn at 2.00 Å (5 O), Zn at 2.02 Å (4 O), Zn at 2.16 Å (5 O), In at 2.18 Å (5 O)", "from_the_defect_Å": 2.75, "in_the_perfect_film": "Zn at 1.95 Å (5 O), Zn at 2.04 Å (5 O), In at 2.18 Å (5 O), In at 2.24 Å (6 O)", "moved_from_there_Å": 0.43, "initial-state_shift_in_r²SCAN_eV": 0.03, "of_which_the_change_from_the_perfect_film_eV": 0.28, "shift_with_the_hole_eV": {"r²SCAN": -0.16, "LAK": -0.21, "HSE06": -0.25}}, {"line": "In 3d of atom 50", "is": "a metal with a share of the trapped electrons", "neighbours": "O at 2.13, 2.22, 2.25 and 2.27 Å; nearest metal In at 3.02 Å", "from_the_defect_Å": 1.81, "in_the_perfect_film": "O at 2.04, 2.08, 2.15, 2.20 and 2.22 Å; nearest metal In at 3.10 Å", "moved_from_there_Å": 0.26, "s_electrons_gained_in_r²SCAN": 0.12, "initial-state_shift_in_r²SCAN_eV": 0.48, "of_which_the_change_from_the_perfect_film_eV": 0.34, "shift_with_the_hole_eV": {"r²SCAN": -0.39, "LAK": -0.41, "HSE06": -0.46}}, {"line": "In 3d of atom 1", "is": "a metal with a share of the trapped electrons", "neighbours": "O at 2.06, 2.13, 2.16 and 2.21 Å; nearest metal In at 3.02 Å", "from_the_defect_Å": 2.19, "in_the_perfect_film": "O at 2.06, 2.11, 2.17, 2.18 and 2.25 Å; nearest metal In at 3.10 Å", "moved_from_there_Å": 0.1, "s_electrons_gained_in_r²SCAN": 0.05, "initial-state_shift_in_r²SCAN_eV": 0.77, "of_which_the_change_from_the_perfect_film_eV": 0.55, "shift_with_the_hole_eV": {"r²SCAN": 0.25, "LAK": 0.21, "HSE06": 0.21}}], "other_atoms_within_4_Å": {"columns": "the atom (and its neighbours), its distance from the defect in Å, its initial-state shift in r²SCAN, and the change in that from the perfect film, in eV", "rows": ["In 37 (5 O, was 6 O) 1.88 0.00 0.64", "O 116 (In3Zn) 2.52 0.39 0.12", "O 76 (In2Zn) 2.81 -0.59 0.24", "O 85 (In3) 2.87 0.24 0.00", "O 156 (In4) 2.95 0.14 0.25", "O 74 (In4) 3.04 0.12 0.10", "O 109 (In3Zn) 3.29 0.34 0.05", "O 99 (In4) 3.35 0.11 -0.14", "Zn 68 (4 O) 3.36 0.13 0.09", "Zn 62 (4 O) 3.55 0.42 0.17", "In 31 (6 O) 3.58 -0.01 -0.12", "O 145 (In3) 3.63 -0.17 -0.11", "In 13 (4 O) 3.63 0.35 -0.01", "O 130 (In3Zn) 3.71 -0.14 -0.19", "Zn 65 (5 O) 3.77 -0.17 0.02", "O 120 (In2Zn2) 3.90 -0.20 -0.16", "O 172 (In4) 3.94 0.13 0.05", "O 131 (In3Zn) 3.99 -0.24 0.03"]}, "initial-state_shifts_in_r²SCAN_of_the_cell's_101_O": {"mean_change_from_the_perfect_film_of_the_13_within_4_Å_eV": 0.04, "greatest_eV": {"here": 0.83, "at_the_same_sites_in_the_perfect_film": 0.63}, "number_over_+0.8_eV": {"here": 1, "at_the_same_sites_in_the_perfect_film": 0}}, "mean_seconds_for_one_hole_on_16_vCPUs,_with_the_last_two_starting_from_r²SCAN's_orbitals": {"the start in PBEsol": 190, "r²SCAN": 276, "LAK": 372, "HSE06": 1825}, "run_times": ["r²SCAN ground state, with core levels and field gradients, in VASP, 2 runs (173 to 174 atoms): 522 to 1,747 s each on 16 vCPUs (Intel Xeon).", "single points with a core hole in r²SCAN, then LAK, then HSE06, in VASP, 3 runs (173 atoms): 2,365 to 2,863 s each on 16 vCPUs (AMD EPYC, Intel Xeon).", "LAK ground state, with core levels and field gradients, in VASP (173 atoms): 424 s on 16 vCPUs (Intel Xeon).", "HSE06 ground state, with core levels and field gradients, in VASP (173 atoms): 2,497 s on 16 vCPUs (AMD EPYC)."]}